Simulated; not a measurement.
{"material": "amorphous SiO₂/largely crystalline HfO₂ with an oxide layer of 75% Dy and 25% Y", "family": "dipole layers between amorphous silica and largely crystalline hafnia", "design": {"dopant": "Y", "codopant": "Dy", "share": 75}, "added_cations_1e14_per_cm2": {"Dy": 5.44, "Y": 1.81}, "method": "Learned potentials made this structure. NEP89 quenched the two films, and PET-MAD relaxed them, and then, with every mass set to 25 u, melted the middle of the stack at 5000 K, held it at 3200 K for 4.5 ps, cooled it to 1400 K in 9 ps and then to 100 K, and relaxed it. r²SCAN in our DFT code at 500 eV (PAW, Γ point, dipole correction) then relaxed it for up to 12 steps, towards 0.12 eV/Å. Atoms tagged 0 stayed where the potentials put them, and those tagged 2 moved as one body. The undoped stacks' and crystalline oxides' values were calculated beforehand in our DFT code, with the same PAW files. A threshold shift is the vacuum step of a blank, which is the same stack with a layer of HfO₂, less this stack's. The learned potential is poor for open 4f shells, so it melted Y in place of Dy, and only the DFT relaxation tells the two apart. There Dy is trivalent, with its 4f electrons held in the core, so their levels are left out of the gap.", "check_against_measurements": "This method missed its check: for six elements, differences between mean shifts were 0.32 V off, where 0.25 was allowed and predicting no change gives 0.44. That supports a large change's direction, and not its size. The other quantities are unchecked. Measured with Dy alone, in other stacks: about −0.25 V from a 1 nm cap, of which an unknown share reached the interface (Van Elshocht et al., Journal of Vacuum Science and Technology B 27, 209, 2009). Measured with Y alone, in other stacks: −0.14 V for 0.1 nm of its oxide, and −0.22 V for 0.7 nm (Zheng et al., IEEE Transactions on Electron Devices, 2022).", "limits": "There is no silicon channel, gate metal or fixed charge, and the layer was put at the interface by hand. The potentials have no explicit long-range electrostatics. PET-MAD's energies favour large dipoles more than r²SCAN's do, so it probably exaggerates differences between layers. The slab's free faces can set its gap. The melt's height is fixed by an assumed volume for each oxide, which the added thickness mostly repeats.", "note": "This is one small glass. Its step scatters from glass to glass by 0.6 to 1.2 V, depending on the layer, so only the mean of many is a prediction. A state's shares are as our DFT code divides it among the atoms, and another division would give other shares.", "caution": "Some of these results are doubtful; see the notes after them.", "zero_of_the_shifts": "The blank only adds HfO₂ to HfO₂, which should shift nothing, yet its vacuum step lies 0.26 ± 0.05 V from that of the stack with no layer, for an unknown cause. So the zero of these shifts is unsure by about that much, and those from the blank were mostly more negative than the measured ones.", "threshold_shift_of_all_cells_V": {"mean": -0.321, "standard_error": 0.068, "cells": 128, "mean_from_the_stack_with_no_layer": -0.056}, "r2SCAN": {"vacuum_step_hafnia_less_silica_eV": 0.018, "slab_gap_eV": 3.814, "highest_filled_state_shares": {"O": 0.96, "Si": 0.0, "Hf": 0.04, "Dy": 0.0, "Y": 0.0}, "lowest_empty_state_shares": {"O": 0.63, "Si": 0.1, "Hf": 0.13, "Dy": 0.1, "Y": 0.04}, "threshold_shift_V": -1.163, "largest_force_left_eV_per_angstrom": 0.925, "dopants": {"Dy": {"effective_coordination_number": 4.84, "oxygen_bond_angstrom": 2.23, "share_of_its_oxygens_on_Si": 0.41, "share_of_its_oxygens_on_Hf": 0.67}, "Y": {"effective_coordination_number": 5.66, "oxygen_bond_angstrom": 2.297, "share_of_its_oxygens_on_Si": 0.33, "share_of_its_oxygens_on_Hf": 0.67}}, "Si_O_Si_bridges": 42, "oxygens_on_one_Si": 12, "O_O_bonds": 0}, "structure_from_the_learned_potentials": {"cell_angstrom": [10.5, 10.5, 29.0], "elements": "O O O O O O O O O Si O O Si Si O Si Si Si O O O O O O O Si O O O O O Si O O O O O O O O O O Si Si Si O Si O O O Si O O O Si Si O O Si Si Si O Si O Si Si O O Si O Si Si O Hf O O Hf Hf Hf O O Hf Hf O O O O Hf O O O O Hf Hf Hf Hf Hf O O O O Hf Hf O O O Hf O Hf O O O Hf Hf O O Hf O O Hf O Hf O O O Hf Hf O O O O O O Hf O O O O O O O O O O Dy O O Dy O O O O O Dy O O Dy O Dy O Y Y Dy O", "tags": "01101110110101000101001000100111001000011100110111111101000100000100111121112212122111121122111111222112222212221121222222121221111122122212111111111111111111111111", "positions_angstrom": [[2.528, 2.356, 7.718], [2.922, 8.191, 10.839], [9.257, 0.768, 10.342], [9.384, 2.866, 5.445], [2.804, 5.721, 12.596], [1.024, 6.686, 10.675], [6.602, 8.617, 16.856], [5.701, 1.542, 8.103], [4.266, 2.172, 10.285], [1.674, 7.922, 9.854], [9.777, 0.232, 5.715], [0.788, 7.268, 13.309], [1.121, 2.605, 8.492], [8.232, 1.865, 11.105], [4.651, 5.591, 5.175], [5.046, 5.304, 8.33], [5.757, 1.38, 6.49], [9.717, 9.791, 9.778], [10.267, 6.33, 7.531], [0.32, 0.333, 13.015], [6.161, 8.542, 7.833], [0.676, 4.146, 8.335], [4.361, 9.157, 12.743], [8.3, 8.687, 6.163], [2.06, 7.514, 8.316], [2.782, 2.344, 6.099], [3.0, 0.152, 11.13], [6.246, 7.569, 5.39], [6.214, 5.723, 7.298], [9.017, 8.76, 10.898], [0.772, 9.292, 9.917], [1.27, 6.167, 12.228], [2.756, 3.814, 5.411], [6.211, 10.37, 6.016], [6.953, 2.137, 10.186], [10.495, 1.789, 7.651], [9.468, 9.701, 8.169], [2.093, 6.323, 6.006], [4.251, 1.66, 5.877], [5.144, 9.241, 10.084], [1.52, 2.151, 10.013], [6.987, 7.406, 10.187], [6.706, 8.83, 6.336], [8.045, 3.649, 6.032], [3.996, 9.352, 11.207], [8.483, 6.132, 11.952], [3.29, 5.213, 5.994], [7.362, 8.353, 12.784], [2.474, 5.485, 15.189], [4.778, 6.672, 9.178], [2.832, 1.778, 10.942], [5.575, 4.066, 9.187], [7.738, 1.254, 12.492], [1.562, 7.027, 17.149], [1.117, 7.121, 7.045], [9.352, 4.872, 11.344], [1.428, 1.684, 5.451], [7.371, 4.934, 5.203], [9.78, 4.975, 8.297], [3.624, 5.587, 14.027], [6.162, 5.963, 5.692], [6.855, 2.518, 6.055], [9.676, 9.382, 6.599], [8.59, 4.231, 7.472], [10.389, 1.69, 6.019], [5.768, 7.961, 9.281], [3.717, 4.89, 7.524], [0.492, 8.458, 6.353], [7.939, 7.608, 11.466], [9.295, 5.256, 9.78], [5.592, 2.467, 9.418], [7.65, 7.355, 16.779], [3.506, 9.07, 23.825], [3.762, 3.162, 16.973], [8.732, 0.662, 17.74], [5.458, 2.552, 15.863], [1.757, 2.669, 23.394], [1.758, 7.918, 23.392], [3.384, 6.717, 16.742], [7.009, 6.629, 23.761], [8.443, 10.301, 15.302], [3.506, 5.254, 22.294], [5.257, 7.917, 23.393], [2.899, 2.798, 15.245], [3.082, 1.307, 17.597], [3.071, 2.51, 19.886], [7.434, 6.292, 18.009], [0.01, 0.004, 22.294], [3.705, 10.48, 19.934], [0.92, 9.205, 15.364], [0.005, 3.82, 23.818], [5.256, 9.384, 22.005], [1.766, 0.932, 19.402], [5.024, 1.594, 19.694], [5.253, 5.315, 19.126], [9.947, 9.838, 16.627], [9.849, 2.894, 16.897], [6.93, 0.524, 20.155], [0.008, 6.63, 23.761], [3.508, 1.38, 23.767], [1.758, 4.133, 22.003], [1.862, 4.144, 19.597], [6.918, 1.014, 16.304], [8.759, 9.388, 22.001], [1.759, 1.407, 21.813], [8.76, 6.659, 21.807], [8.757, 2.667, 23.387], [0.008, 9.071, 23.818], [8.735, 1.272, 19.687], [7.004, 3.818, 23.814], [5.254, 1.405, 21.807], [7.008, 1.378, 23.758], [8.778, 5.076, 19.212], [2.398, 10.338, 16.357], [5.257, 6.656, 21.809], [4.915, 5.083, 16.924], [5.255, 2.668, 23.388], [8.756, 4.136, 21.999], [8.763, 1.408, 21.805], [0.006, 5.253, 22.292], [1.76, 6.655, 21.809], [7.007, 0.002, 22.292], [10.444, 0.313, 20.175], [3.507, 3.821, 23.82], [4.467, 7.073, 18.498], [7.006, 5.253, 22.292], [3.507, 0.003, 22.298], [0.078, 5.076, 20.119], [8.558, 3.12, 18.968], [7.283, 6.617, 15.36], [3.74, 8.873, 16.664], [1.103, 10.071, 17.941], [1.76, 9.382, 22.001], [8.758, 7.92, 23.389], [9.725, 4.921, 17.424], [3.507, 6.628, 23.764], [0.007, 1.379, 23.764], [5.255, 4.134, 21.998], [5.249, 3.299, 18.683], [7.008, 9.069, 23.818], [5.742, 0.679, 17.927], [0.698, 2.541, 18.698], [4.296, 6.973, 14.667], [6.954, 5.133, 20.167], [4.431, 1.887, 13.988], [9.208, 7.884, 16.735], [2.527, 4.545, 17.783], [5.809, 8.562, 14.454], [0.266, 4.857, 12.178], [2.84, 0.356, 14.459], [4.827, 4.477, 13.956], [5.834, 0.232, 14.786], [0.371, 1.261, 16.017], [5.067, 9.12, 18.436], [7.975, 2.79, 16.099], [0.038, 3.818, 15.249], [1.805, 9.333, 13.288], [2.726, 2.382, 12.424], [8.814, 10.123, 13.198], [3.555, 5.137, 20.184], [6.487, 4.537, 15.542], [1.091, 2.246, 14.108], [0.315, 6.065, 15.796], [8.916, 3.315, 11.438]]}, "structure_after_r2SCAN": {"cell_angstrom": [10.5, 10.5, 29.0], "elements": "O O O O O O O O O Si O O Si Si O Si Si Si O O O O O O O Si O O O O O Si O O O O O O O O O O Si Si Si O Si O O O Si O O O Si Si O O Si Si Si O Si O Si Si O O Si O Si Si O Hf O O Hf Hf Hf O O Hf Hf O O O O Hf O O O O Hf Hf Hf Hf Hf O O O O Hf Hf O O O Hf O Hf O O O Hf Hf O O Hf O O Hf O Hf O O O Hf Hf O O O O O O Hf O O O O O O O O O O Dy O O Dy O O O O O Dy O O Dy O Dy O Y Y Dy O", "tags": "01101110110101000101001000100111001000011100110111111101000100000100111121112212122111121122111111222112222212221121222222121221111122122212111111111111111111111111", "positions_angstrom": [[2.528, 2.356, 7.718], [2.886, 8.21, 10.902], [9.161, 0.641, 10.354], [9.384, 2.866, 5.445], [2.653, 5.574, 12.591], [1.113, 6.496, 10.507], [6.656, 8.411, 17.236], [5.701, 1.542, 8.103], [4.156, 2.402, 10.204], [1.675, 7.861, 9.865], [9.777, 0.232, 5.715], [0.624, 7.261, 12.992], [1.121, 2.605, 8.492], [8.139, 1.725, 11.145], [4.651, 5.591, 5.175], [5.046, 5.304, 8.33], [5.757, 1.38, 6.49], [9.687, 9.693, 9.78], [10.267, 6.33, 7.531], [0.374, -0.049, 12.96], [6.161, 8.542, 7.833], [0.676, 4.146, 8.335], [4.22, 9.66, 12.603], [8.3, 8.687, 6.163], [2.06, 7.514, 8.316], [2.782, 2.344, 6.099], [3.102, 0.144, 10.365], [6.246, 7.569, 5.39], [6.214, 5.723, 7.298], [8.965, 8.602, 10.817], [0.722, 9.185, 9.926], [1.166, 6.052, 12.1], [2.756, 3.814, 5.411], [6.211, 10.37, 6.016], [6.773, 1.973, 10.331], [10.495, 1.789, 7.651], [9.468, 9.701, 8.169], [2.093, 6.323, 6.006], [4.251, 1.66, 5.877], [5.247, 9.095, 10.165], [1.432, 2.161, 10.007], [7.038, 7.192, 9.993], [6.706, 8.83, 6.336], [8.045, 3.649, 6.032], [3.936, 9.458, 11.039], [8.368, 5.985, 11.922], [3.29, 5.213, 5.994], [7.195, 8.213, 12.57], [2.402, 5.484, 15.26], [4.718, 6.66, 9.159], [2.814, 1.683, 10.755], [5.666, 4.068, 9.14], [7.825, 1.1, 12.572], [1.571, 6.746, 17.482], [1.117, 7.121, 7.045], [9.253, 4.75, 11.302], [1.428, 1.684, 5.451], [7.371, 4.934, 5.203], [9.78, 4.975, 8.297], [3.456, 5.694, 14.019], [6.162, 5.963, 5.692], [6.855, 2.518, 6.055], [9.676, 9.382, 6.599], [8.59, 4.231, 7.472], [10.389, 1.69, 6.019], [5.785, 7.884, 9.25], [3.717, 4.89, 7.524], [0.492, 8.458, 6.353], [7.881, 7.436, 11.335], [9.243, 5.213, 9.761], [5.553, 2.479, 9.422], [7.462, 7.086, 16.744], [2.87, 8.642, 23.659], [3.325, 3.144, 16.715], [8.466, 0.419, 17.5], [5.174, 2.418, 15.803], [1.121, 2.242, 23.229], [1.122, 7.491, 23.227], [3.272, 6.859, 16.736], [6.373, 6.201, 23.596], [8.24, 9.79, 15.121], [2.87, 4.827, 22.129], [4.622, 7.49, 23.228], [2.73, 2.733, 14.909], [2.845, 1.294, 17.561], [2.407, 2.23, 19.89], [7.167, 5.699, 17.614], [-0.625, -0.423, 22.128], [3.086, 10.194, 19.82], [0.879, 8.838, 15.442], [-0.631, 3.392, 23.653], [4.62, 8.957, 21.84], [1.14, 0.562, 19.474], [4.232, 1.416, 19.484], [4.602, 5.126, 19.194], [9.718, 9.425, 16.467], [9.564, 2.419, 16.758], [6.428, -0.207, 20.006], [-0.628, 6.203, 23.595], [2.873, 0.952, 23.602], [1.122, 3.706, 21.837], [1.184, 3.784, 19.401], [6.615, 0.847, 16.319], [8.124, 8.961, 21.836], [1.124, 0.979, 21.647], [8.125, 6.232, 21.641], [8.121, 2.24, 23.222], [-0.628, 8.644, 23.653], [8.129, 0.763, 19.528], [6.369, 3.39, 23.648], [4.618, 0.978, 21.641], [6.373, 0.951, 23.592], [8.175, 4.547, 19.121], [2.177, 10.189, 16.501], [4.621, 6.229, 21.644], [4.396, 5.01, 16.975], [4.62, 2.24, 23.222], [8.121, 3.709, 21.834], [8.127, 0.981, 21.64], [-0.629, 4.826, 22.127], [1.124, 6.228, 21.644], [6.372, -0.426, 22.126], [9.817, -0.185, 20.046], [2.872, 3.393, 23.655], [4.314, 6.978, 18.534], [6.37, 4.826, 22.127], [2.872, -0.425, 22.133], [-0.542, 4.67, 20.021], [7.782, 2.639, 18.998], [6.823, 6.666, 15.286], [3.64, 8.88, 16.821], [0.748, 9.822, 17.913], [1.124, 8.955, 21.835], [8.123, 7.493, 23.224], [9.385, 4.328, 17.489], [2.871, 6.201, 23.599], [-0.628, 0.951, 23.599], [4.619, 3.707, 21.833], [4.559, 3.154, 18.595], [6.372, 8.642, 23.652], [5.409, 0.576, 17.873], [0.022, 2.082, 18.723], [3.818, 7.308, 14.397], [6.373, 4.888, 20.022], [4.248, 1.442, 13.934], [9.078, 7.408, 16.674], [1.597, 3.978, 17.462], [5.773, 8.415, 14.247], [0.179, 4.736, 12.08], [2.648, 0.206, 14.639], [4.792, 4.793, 14.081], [5.636, -0.036, 14.847], [0.16, 0.85, 15.869], [5.078, 8.978, 18.642], [7.705, 2.542, 15.958], [-0.139, 3.417, 15.212], [1.883, 8.997, 13.436], [2.69, 1.906, 12.323], [8.848, 9.831, 13.068], [2.801, 4.87, 19.975], [6.239, 4.442, 15.716], [0.961, 1.903, 14.003], [0.346, 5.429, 16.302], [8.794, 3.205, 11.356]]}, "notes_on_the_results": {"known_limit": "Where our DFT code holds a lanthanide's 4f shell in the core, it uses pslibrary's PAW files with an added f projector. That projector was set by agreement with VASP, so a repeat in VASP isn't wholly independent. "}, "run_times": ["melt and quench of 2 cells with the learned potential PET-MAD, 64 runs (164 atoms): 2,912 to 4,964 s each on 4 vCPUs (AMD EPYC, Intel Xeon).", "r²SCAN relaxation in our DFT code, 128 runs (164 atoms): 131 to 1,145 s each on 16 vCPUs (AMD EPYC, Intel Xeon).", "HSE06 single point in our DFT code, 4 runs (164 atoms): 548 to 1,209 s each on 16 vCPUs (AMD EPYC, Intel Xeon)."]}